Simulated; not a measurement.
{"formula": "ScAlCO", "space_group": "R-3m", "property": "lattice thermal conductivity", "of": {"temperature_K": 300}, "method": {"name": "the phonons' Boltzmann equation with three-phonon, four-phonon and isotope scattering, and wave-like tunnelling between branches, on forces from r²SCAN", "program": "The DFT code, phono3py 4.13 and FourPhonon 1.3, with our own scripts for the force constants", "known_error": "In our test of r²SCAN near 300 K on 44 crystals that are bonded in three dimensions, it lay typically 13% above single crystals' measured values and 50% above polycrystals', and one in ten was off by a factor of 2."}, "notes": ["The crystal is taken as perfectly ordered, and any mixing of its elements on one kind of site, as in a solid solution, would usually lower the conductivity, and greatly if their masses differ widely.", "The conductivity is a mean over directions, for the perfect lattice as it is at 0 K, whether or not that survives to this temperature.", "The force constants were fitted to the forces in 108 randomly displaced supercells, with Born charges found by perturbation theory with r²SCAN.", "The strongest bonds set the cubic forces' share, which says little of a loosely held atom.", "The carriers' medians are weighted by the heat that each mode carries, and that of the free path needn't be the product of the other two. These medians follow whichever modes still carry the heat, so more scattering can raise them.", "Branches are counted from the lowest at each wavevector.", "The phonons' mesh has 1,521 wavevectors, and a listed mode's share of the heat is that of all its equivalent wavevectors together. The modes nearest Γ also stand for the longer waves that the mesh misses, so their shares, and those of the lowest frequencies, depend on the mesh.", "Tunnelling between branches is in the conductivity, and is left out of the shares of the heat and of the medians.", "The grains' walls are taken to scatter every phonon. The values by axis within one grain have the bulk crystal's tunnelling.", "An element's sites are numbered in the order in which the structure lists them.", "Wavevectors q are in the reciprocal axes of the conventional cell.", "The remaining notes are on the crystal's structure and ground state.", "A real form can lie above another if it is made at high pressure or temperature. DFT can also misrank two forms, as r²SCAN puts rutile above anatase, and hcp Co above bcc."], "values": {"conductivity_W_per_m_K": 17, "conductivity_by_axis_W_per_m_K": {"a": 17, "b": 17, "c": 17}, "isotopically_pure_conductivity_W_per_m_K": 17, "conductivity_in_100_nm_grains_W_per_m_K": 9.4, "conductivity_by_axis_within_one_100_nm_grain_W_per_m_K": {"a": 11, "b": 11, "c": 6.3}, "frequency_below_which_heat_is_carried_in_100_nm_grains_cm-1": {"50%": 168, "90%": 357}, "percent_of_heat_by_the_lowest_three_branches_in_100_nm_grains": 52, "lattice_thermal_diffusivity_mm2_per_s": 6.7, "isochoric_heat_capacity_MJ_per_m3_K": 2.54, "heat_carriers": {"median_free_path_nm": 64, "median_speed_km_per_s": 5.3, "median_lifetime_ps": 13, "percent_of_heat_capacity_that_carries_half_the_heat": 0.54}, "frequency_below_which_heat_is_carried_cm-1": {"50%": 96, "90%": 295}, "percent_of_heat_by_frequency_cm-1": {"0 to 50": 14, "50 to 100": 40, "100 to 150": 13, "150 to 200": 9, "200 to 250": 8, "250 to 300": 6, "300 to 350": 4, "350 to 400": 2, "over 400": 4}, "percent_of_heat_by_branch": {"1": 23, "2": 22, "3": 26, "4": 6, "5": 6, "6": 2, "7 to 24": 14}, "modes_that_carry_the_most_heat": [{"branch": 3, "at": "q = (0, 0, 1/3)", "equivalent_wavevectors": 2, "frequency_cm-1": 37, "speed_km_per_s": 10, "lifetime_ps": 280, "percent_of_heat": 7.0}, {"branch": 3, "at": "q = (1/13, 0, 0)", "equivalent_wavevectors": 6, "frequency_cm-1": 88, "speed_km_per_s": 9.4, "lifetime_ps": 17, "percent_of_heat": 3.4}, {"branch": 1, "at": "q = (1/13, 0, 0)", "equivalent_wavevectors": 6, "frequency_cm-1": 51, "speed_km_per_s": 5.6, "lifetime_ps": 43, "percent_of_heat": 3.0}, {"branch": 2, "at": "q = (1/13, 0, 0)", "equivalent_wavevectors": 6, "frequency_cm-1": 55, "speed_km_per_s": 5.8, "lifetime_ps": 39, "percent_of_heat": 3.0}, {"branch": 1, "at": "q = (0, 0, 1/3)", "equivalent_wavevectors": 2, "frequency_cm-1": 22, "speed_km_per_s": 5.9, "lifetime_ps": 320, "percent_of_heat": 2.7}, {"branch": 2, "at": "q = (0, 0, 1/3)", "equivalent_wavevectors": 2, "frequency_cm-1": 22, "speed_km_per_s": 5.9, "lifetime_ps": 320, "percent_of_heat": 2.7}, {"branch": 3, "at": "q = (1/13, 0, 1/3)", "equivalent_wavevectors": 6, "frequency_cm-1": 95, "speed_km_per_s": 9.5, "lifetime_ps": 15, "percent_of_heat": 2.6}, {"branch": 1, "at": "q = (1/13, 0, 1/3)", "equivalent_wavevectors": 6, "frequency_cm-1": 56, "speed_km_per_s": 5.3, "lifetime_ps": 45, "percent_of_heat": 2.5}], "heat_capacity_weighted_anharmonic_linewidth_percent_of_frequency": 1.7, "cubic_forces_at_classical_thermal_displacements_percent_of_harmonic": 14, "four_phonon_percent_of_heat_carrying_phonons_scattering": 5, "tunnelling_percent_of_conductivity": 2}, "structure": {"cell": {"a": 3.27, "c": 30.08}, "sites": [["Sc", "3a", 0, 0, 0], ["Sc", "3b", 0, 0, 0.5], ["Al", "6c", 0, 0, 0.2391], ["C", "6c", 0, 0, 0.1181], ["O", "6c", 0, 0, 0.3002]], "relaxed_in": "r²SCAN", "starting_structure": "a measured one from the Crystallography Open Database"}, "ground_state": {"method": "r²SCAN", "program": "dft", "energy_above_hull_meV_per_atom": 15, "magnetic_order": "none"}, "notes_on_the_results": {"notes": ["The conductivity would be 6% higher without four-phonon scattering, and 1% higher in the relaxation-time approximation.", "Our own correction for the longest sound waves, which phono3py's mesh samples poorly, gives 5% of the conductivity.", "Tunnelling isn't calculated again for the mean values without four-phonon scattering, with one isotope of each element and in grains, but is held at 0.31 W/(m K).", "By the fitted force constants, the lowest optical mode at Γ is 136 cm⁻¹, moving the atoms mostly perpendicular to c, with 75% of its kinetic energy on Sc (47% on Sc1 and 29% on Sc2) and 13% on O; and the lowest mode of the waves that double the cell, at q = (0, 1/2, 1), is 83 cm⁻¹, moving the atoms mostly along c, with 83% of its kinetic energy on Sc (80% on Sc1).", "A separate calculation of its harmonic spectrum, by frozen waves, found no imaginary mode at its own wavevectors.", "The remaining notes are on the crystal's structure and ground state.", "The crystal lies 15 meV per atom above another structure of this formula, one from the Materials Project in space group P6_3mc.", "At its size, the gap in r²SCAN is typically 20 to 40% too narrow, by our tests, and can be under half the real one."]}, "run_times": {"this_property": ["Drawing of randomly displaced supercells: 1 s on 4 vCPUs (AMD EPYC).", "r²SCAN single point, 88 runs: from 10 s (24 atoms, 18 k-points) to 25 s (40 atoms, 12 k-points) on 4 vCPUs (AMD EPYC), summing to 26 min.", "r²SCAN single point, 24 runs: from 8 s (40 atoms, 20 k-points) to 21 s (40 atoms, 36 k-points) on 16 vCPUs (AMD EPYC), summing to 4.9 min.", "r²SCAN DFPT permittivity and Born charges with their ground state (8 atoms, 256 k-points, 968-point k-mesh for the density and further k-points of its own for the field's response): 20 s on 16 vCPUs (AMD EPYC).", "phono3py and FourPhonon, phonon Boltzmann transport with three-phonon scattering and randomly sampled four-phonon processes, after a fit of force constants to given forces (8 atoms, 1,521 three-phonon q-points): 3.2 min on 16 vCPUs (Intel Xeon).", "Together these used 4.0 vCPU-hours."]}}